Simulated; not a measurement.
{"material": "amorphous SiO₂/largely crystalline HfO₂ with an oxide layer of 75% La and 25% B", "family": "dipole layers between amorphous silica and largely crystalline hafnia", "design": {"dopant": "B", "codopant": "La", "share": 75}, "added_cations_1e14_per_cm2": {"B": 1.81, "La": 5.44}, "method": "Learned potentials made this structure. NEP89 quenched the two films, and PET-MAD relaxed them, and then, with every mass set to 25 u, melted the middle of the stack at 5000 K, held it at 3200 K for 4.5 ps, cooled it to 1400 K in 9 ps and then to 100 K, and relaxed it. r²SCAN at 500 eV (PAW, Γ point, dipole correction) then relaxed it for up to 12 steps, towards 0.12 eV/Å. Atoms tagged 0 stayed where the potentials put them, and those tagged 2 moved as one body. The undoped stacks' and crystalline oxides' values were calculated beforehand in the DFT code, with the same PAW files. A threshold shift is the vacuum step of a blank, which is the same stack with a layer of HfO₂, less this stack's.", "check_against_measurements": "This method missed its check: for six elements, differences between mean shifts were 0.32 V off, where 0.25 was allowed and predicting no change gives 0.44. That supports a large change's direction, and not its size. The other quantities are unchecked.", "limits": "There is no silicon channel, gate metal or fixed charge, and the layer was put at the interface by hand. The potentials have no explicit long-range electrostatics. PET-MAD's energies favour large dipoles more than r²SCAN's do, so it probably exaggerates differences between layers. The slab's free faces can set its gap. The melt's height is fixed by an assumed volume for each oxide, which the added thickness mostly repeats.", "note": "This is one small glass. Its step scatters from glass to glass by 0.6 to 1.2 V, depending on the layer, so only the mean of many is a prediction. A state's shares are as the DFT code divides it among the atoms, and another division would give other shares.", "zero_of_the_shifts": "The blank only adds HfO₂ to HfO₂, which should shift nothing, yet its vacuum step lies 0.26 ± 0.05 V from that of the stack with no layer, for an unknown cause. So the zero of these shifts is unsure by about that much, and those from the blank were mostly more negative than the measured ones.", "threshold_shift_of_all_cells_V": {"mean": -0.609, "standard_error": 0.068, "cells": 127, "mean_from_the_stack_with_no_layer": -0.345}, "r2SCAN": {"vacuum_step_hafnia_less_silica_eV": -0.459, "slab_gap_eV": 3.736, "highest_filled_state_shares": {"O": 0.96, "Si": 0.0, "Hf": 0.04, "La": 0.0, "B": 0.0}, "lowest_empty_state_shares": {"O": 0.47, "Si": 0.0, "Hf": 0.53, "La": 0.0, "B": 0.0}, "threshold_shift_V": -1.003, "largest_force_left_eV_per_angstrom": 0.115, "dopants": {"B": {"effective_coordination_number": 2.97, "oxygen_bond_angstrom": 1.37, "share_of_its_oxygens_on_Si": 0.17, "share_of_its_oxygens_on_Hf": 0.67}, "La": {"effective_coordination_number": 5.74, "oxygen_bond_angstrom": 2.454, "share_of_its_oxygens_on_Si": 0.5, "share_of_its_oxygens_on_Hf": 0.64}}, "Si_O_Si_bridges": 41, "oxygens_on_one_Si": 14, "O_O_bonds": 0}, "structure_from_the_learned_potentials": {"cell_angstrom": [10.5, 10.5, 29.0], "elements": "O Si O O O O O O O O O O O Si Si Si O O Si Si O O O O Si Si O Si Si O Si O Si O O O O Si O Si Si O O O Si O O O O O Si O O O O O O O Si O Si O Si O O Si Si Si Si O O O Hf O O Hf Hf O O O O O O O O O O O O Hf O O O Hf O Hf O O O O O O Hf O Hf O O Hf Hf Hf O O Hf O O O Hf Hf O O O O Hf O Hf Hf O Hf O Hf O Hf O O Hf Hf O O O Hf O O O Hf O O La O O La B O O La O O La O O La La B O O", "tags": "01100111000100001100110111110001100100111000001010010110000111100011001111121122222111212221111211212221112211212222112211212122112221122211121211111111111111111111", "positions_angstrom": [[9.02, 7.674, 5.966], [9.916, 7.766, 11.292], [1.905, 9.416, 9.658], [6.569, 7.898, 8.576], [5.704, 0.952, 7.618], [4.466, 8.379, 14.838], [4.127, 5.261, 17.296], [2.686, 1.454, 9.891], [7.184, 9.766, 6.028], [5.627, 4.313, 5.4], [6.888, 3.154, 7.285], [1.233, 2.95, 11.354], [9.786, 10.264, 5.926], [10.114, 6.482, 6.304], [3.222, 9.884, 6.246], [6.782, 3.162, 5.657], [10.419, 9.027, 12.185], [1.454, 0.481, 12.094], [4.653, 4.762, 6.666], [9.652, 3.538, 5.941], [3.291, 7.224, 10.513], [8.695, 8.099, 10.311], [3.261, 10.345, 7.798], [5.794, 2.736, 9.662], [9.276, 5.442, 13.296], [2.019, 7.782, 9.67], [3.486, 2.052, 12.404], [3.255, 4.136, 18.132], [9.175, 4.836, 8.563], [6.327, 1.685, 5.166], [5.993, 0.391, 6.094], [6.799, 9.831, 10.3], [4.117, 8.499, 13.279], [0.166, 2.249, 5.799], [3.303, 5.57, 6.241], [9.292, 6.73, 12.336], [5.41, 5.811, 7.632], [2.508, 6.942, 6.658], [4.846, 9.822, 12.534], [4.387, 6.315, 11.265], [7.7, 8.848, 9.3], [2.224, 7.022, 8.251], [3.272, 8.268, 6.166], [9.987, 6.098, 7.896], [8.67, 9.215, 6.457], [1.891, 0.118, 5.625], [5.71, 6.067, 10.315], [4.352, 3.371, 7.502], [9.923, 5.854, 14.743], [10.084, 5.055, 5.494], [0.534, 0.724, 6.329], [9.786, 4.334, 9.996], [1.067, 7.062, 5.947], [4.053, 4.863, 11.836], [10.419, 4.479, 12.615], [8.748, 9.251, 8.078], [8.274, 3.358, 5.085], [9.363, 3.619, 7.524], [5.638, 2.512, 8.091], [0.69, 7.233, 10.444], [6.43, 10.068, 11.892], [6.447, 1.162, 12.299], [10.15, 3.461, 11.334], [4.597, 10.316, 5.526], [0.81, 0.624, 7.958], [6.348, 6.304, 8.832], [2.262, 1.692, 11.435], [1.206, 9.65, 12.987], [2.168, 0.381, 8.848], [7.698, 5.417, 8.827], [7.422, 9.294, 12.874], [4.803, 7.234, 12.547], [1.857, 5.666, 19.881], [0.632, 10.09, 14.401], [7.338, 8.753, 20.147], [2.092, 0.896, 23.482], [2.202, 9.395, 19.491], [6.302, 0.385, 14.985], [3.841, 7.294, 23.914], [3.841, 10.102, 23.855], [7.34, 10.103, 23.862], [7.343, 2.045, 23.913], [3.842, 4.852, 23.86], [0.208, 9.044, 20.239], [8.868, 1.138, 19.0], [5.339, 3.094, 14.084], [9.082, 4.899, 21.906], [0.118, 3.186, 20.283], [9.091, 7.62, 22.099], [9.091, 0.898, 23.485], [5.59, 10.147, 21.901], [8.699, 9.716, 15.354], [10.388, 6.175, 19.867], [5.551, 9.507, 19.203], [9.266, 8.551, 17.775], [2.092, 6.146, 23.487], [0.595, 7.612, 15.827], [6.392, 9.907, 17.154], [9.081, 10.147, 21.901], [3.539, 4.393, 19.738], [7.34, 4.854, 23.868], [5.591, 4.898, 21.906], [5.593, 0.897, 23.486], [7.6, 3.466, 20.268], [7.108, 2.185, 18.768], [7.862, 6.155, 19.138], [3.842, 2.042, 23.912], [0.342, 3.483, 22.387], [4.776, 1.227, 13.907], [10.24, 1.066, 20.248], [2.089, 4.894, 21.904], [6.316, 3.87, 17.897], [3.844, 8.732, 22.384], [2.092, 2.368, 22.095], [5.592, 7.619, 22.101], [2.089, 10.143, 21.899], [6.096, 5.869, 18.076], [10.412, 2.856, 16.368], [0.34, 10.102, 23.852], [0.343, 7.294, 23.912], [3.953, 8.908, 20.342], [9.208, 3.791, 17.739], [0.342, 8.731, 22.383], [6.839, 6.098, 16.294], [7.342, 3.488, 22.39], [9.04, 7.864, 19.546], [7.343, 7.296, 23.915], [3.842, 3.483, 22.386], [1.415, 0.784, 19.262], [2.603, 0.863, 17.111], [0.344, 2.043, 23.912], [9.09, 6.149, 23.49], [5.594, 2.37, 22.101], [2.344, 7.336, 19.036], [9.149, 4.547, 19.597], [5.593, 6.148, 23.491], [9.092, 2.371, 22.099], [0.341, 4.853, 23.858], [3.321, 2.621, 17.644], [10.403, 9.448, 16.369], [3.78, 10.211, 18.238], [2.092, 7.617, 22.097], [7.077, 1.677, 16.764], [7.341, 8.737, 22.387], [9.024, 2.404, 11.695], [1.478, 3.342, 15.355], [3.056, 7.403, 16.716], [0.491, 1.004, 16.727], [3.448, 0.849, 15.295], [2.424, 4.143, 13.568], [6.585, 0.489, 16.356], [5.26, 7.706, 18.053], [2.524, 8.708, 13.011], [8.843, 0.649, 13.569], [1.708, 9.337, 17.402], [5.88, 0.939, 19.457], [7.08, 3.826, 15.584], [1.695, 4.727, 18.092], [9.085, 2.579, 14.981], [6.889, 8.33, 15.431], [6.301, 3.499, 11.671], [0.633, 6.517, 15.037], [1.869, 6.114, 14.633], [7.815, 4.794, 13.372]]}, "structure_after_r2SCAN": {"cell_angstrom": [10.5, 10.5, 29.0], "elements": "O Si O O O O O O O O O O O Si Si Si O O Si Si O O O O Si Si O Si Si O Si O Si O O O O Si O Si Si O O O Si O O O O O Si O O O O O O O Si O Si O Si O O Si Si Si Si O O O Hf O O Hf Hf O O O O O O O O O O O O Hf O O O Hf O Hf O O O O O O Hf O Hf O O Hf Hf Hf O O Hf O O O Hf Hf O O O O Hf O Hf Hf O Hf O Hf O Hf O O Hf Hf O O O Hf O O O Hf O O La O O La B O O La O O La O O La La B O O", "tags": "01100111000100001100110111110001100100111000001010010110000111100011001111121122222111212221111211212221112211212222112211212122112221122211121211111111111111111111", "positions_angstrom": [[9.02, 7.674, 5.966], [9.972, 7.952, 11.247], [1.925, 9.458, 9.673], [6.569, 7.898, 8.576], [5.704, 0.952, 7.618], [4.478, 8.784, 14.661], [4.406, 5.727, 17.023], [2.737, 1.558, 9.738], [7.184, 9.766, 6.028], [5.627, 4.313, 5.4], [6.888, 3.154, 7.285], [1.478, 3.242, 11.242], [9.786, 10.264, 5.926], [10.114, 6.482, 6.304], [3.222, 9.884, 6.246], [6.782, 3.162, 5.657], [10.504, 9.364, 11.853], [1.683, 0.772, 12.017], [4.653, 4.762, 6.666], [9.652, 3.538, 5.941], [3.331, 7.322, 10.453], [8.655, 8.079, 10.33], [3.261, 10.345, 7.798], [5.777, 2.776, 9.647], [9.412, 5.634, 13.24], [2.028, 7.824, 9.648], [3.765, 2.325, 12.132], [3.5, 4.654, 17.896], [9.175, 4.836, 8.563], [6.327, 1.685, 5.166], [5.993, 0.391, 6.094], [6.845, 9.939, 10.206], [4.159, 8.793, 13.096], [0.166, 2.249, 5.799], [3.303, 5.57, 6.241], [9.56, 7.058, 12.499], [5.41, 5.811, 7.632], [2.508, 6.942, 6.658], [4.869, 10.117, 12.35], [4.42, 6.5, 11.274], [7.701, 8.862, 9.291], [2.224, 7.022, 8.251], [3.272, 8.268, 6.166], [9.987, 6.098, 7.896], [8.67, 9.215, 6.457], [1.891, 0.118, 5.625], [5.708, 6.091, 10.314], [4.352, 3.371, 7.502], [10.025, 5.91, 14.737], [10.084, 5.055, 5.494], [0.534, 0.724, 6.329], [9.848, 4.43, 9.972], [1.067, 7.062, 5.947], [4.067, 5.109, 11.95], [10.527, 4.662, 12.535], [8.748, 9.251, 8.078], [8.274, 3.358, 5.085], [9.363, 3.619, 7.524], [5.638, 2.512, 8.091], [0.694, 7.298, 10.405], [6.481, 10.294, 11.774], [6.578, 1.39, 12.145], [10.36, 3.605, 11.282], [4.597, 10.316, 5.526], [0.81, 0.624, 7.958], [6.348, 6.304, 8.832], [2.466, 1.953, 11.277], [1.288, 9.885, 12.741], [2.168, 0.381, 8.848], [7.698, 5.417, 8.827], [7.407, 9.513, 12.808], [4.922, 7.534, 12.42], [2.073, 6.215, 19.652], [0.706, 10.238, 14.169], [7.534, 9.343, 19.93], [2.324, 1.54, 23.246], [2.428, 9.941, 19.194], [6.434, 0.843, 14.881], [4.073, 7.938, 23.678], [4.073, 10.746, 23.619], [7.572, 10.747, 23.626], [7.575, 2.689, 23.677], [4.074, 5.496, 23.624], [0.425, 9.68, 20.001], [9.12, 1.74, 18.793], [5.376, 3.388, 13.939], [9.314, 5.543, 21.67], [0.378, 3.806, 20.036], [9.323, 8.264, 21.862], [9.323, 1.542, 23.249], [5.822, 10.791, 21.665], [8.795, 10.016, 15.212], [10.621, 6.741, 19.614], [5.755, 10.074, 18.962], [9.428, 8.988, 17.615], [2.324, 6.79, 23.251], [0.648, 7.793, 15.718], [6.625, 10.424, 17.032], [9.313, 10.791, 21.664], [3.756, 4.907, 19.505], [7.572, 5.498, 23.632], [5.823, 5.542, 21.669], [5.825, 1.541, 23.25], [7.821, 4.061, 20.061], [7.31, 2.757, 18.597], [8.064, 6.704, 18.962], [4.074, 2.686, 23.676], [0.575, 4.127, 22.15], [4.884, 1.488, 13.758], [10.492, 1.622, 20.025], [2.321, 5.538, 21.668], [6.463, 4.373, 17.734], [4.076, 9.376, 22.148], [2.325, 3.012, 21.859], [5.824, 8.263, 21.865], [2.321, 10.787, 21.663], [6.312, 6.389, 17.904], [10.274, 3.073, 16.228], [0.572, 10.746, 23.616], [0.575, 7.938, 23.676], [4.163, 9.527, 20.095], [9.283, 4.247, 17.554], [0.574, 9.375, 22.146], [7.06, 6.538, 16.117], [7.574, 4.132, 22.153], [9.236, 8.403, 19.398], [7.575, 7.94, 23.679], [4.075, 4.127, 22.15], [1.598, 1.364, 18.92], [2.631, 1.425, 16.884], [0.576, 2.687, 23.675], [9.322, 6.793, 23.254], [5.826, 3.014, 21.864], [2.612, 7.884, 18.866], [9.372, 5.112, 19.367], [5.825, 6.792, 23.254], [9.324, 3.015, 21.862], [0.573, 5.497, 23.622], [3.52, 3.146, 17.382], [10.542, 9.723, 16.142], [3.923, 10.816, 17.952], [2.324, 8.261, 21.861], [7.322, 2.17, 16.61], [7.573, 9.381, 22.15], [9.402, 2.395, 11.603], [1.495, 3.503, 15.485], [3.091, 7.713, 16.512], [0.472, 1.249, 16.491], [3.425, 1.338, 15.006], [2.547, 4.217, 13.679], [6.801, 0.988, 16.221], [5.495, 8.216, 17.788], [2.569, 8.882, 12.763], [8.914, 0.911, 13.403], [1.886, 9.754, 17.14], [6.082, 1.491, 19.239], [7.096, 4.269, 15.392], [2.011, 5.407, 17.8], [9.085, 2.924, 14.719], [6.92, 8.753, 15.354], [6.189, 3.751, 11.589], [0.706, 6.649, 14.995], [1.943, 6.246, 14.577], [7.916, 5.066, 13.165]]}, "run_times": ["melt and quench of 2 cells with the learned potential PET-MAD, 64 runs (164 atoms): 2,073 to 5,187 s each on 4 vCPUs (AMD EPYC, Intel Xeon).", "r²SCAN relaxation, 127 runs (164 atoms): 141 to 1,256 s each on 16 vCPUs (AMD EPYC, Intel Xeon).", "HSE06 single point, 4 runs (164 atoms): 614 to 1,033 s each on 16 vCPUs (Intel Xeon)."]}